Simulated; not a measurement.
{"formula": "KAl2(PO4)2F·4H2O", "space_group": "Pba2", "property": "band gap under pressure", "method": {"name": "r²SCAN+rVV10, from cells of slightly less and more volume with the shape and atoms relaxed, at 0 K", "program": "dft", "known_error": "In our tests of r²SCAN on nine mostly stiff crystals without moments, the gap's dE/d ln V was on average 1.0 eV from the measured one and its dE/dP 7 meV per GPa, though a soft crystal's error per GPa can be many times that."}, "notes": ["Its molecules, chains or layers are only weakly bound to one another, so the modulus, and any slope per GPa, is rough.", "The remaining notes are on the crystal's structure and ground state.", "The gap in r²SCAN+rVV10 is typically 20 to 30% too narrow, by our tests."], "values": {"gap_slope_with_pressure_meV_per_GPa": 77.2, "gap_slope_with_log_volume_eV": -4.63, "least_direct_gap_slope_with_log_volume_eV": -5.18, "hydrostatic_bulk_modulus_GPa": 60.0}, "structure": {"cell": {"a": 9.249, "b": 9.712, "c": 5.474}, "sites": [["K", "2a", 0, 0, 0.0011], ["Al", "4c", 0.1431, 0.3906, 0.0464], ["H", "4c", 0.0178, 0.729, 0.3637], ["H", "4c", 0.1468, 0.227, 0.4006], ["H", "4c", 0.2156, 0.8845, 0.4404], ["H", "4c", 0.2252, 0.5392, 0.4109], ["P", "4c", 0.1452, 0.6764, 0.7939], ["O", "4c", 0.0204, 0.324, 0.8133], ["O", "4c", 0.0725, 0.248, 0.2761], ["O", "4c", 0.1846, 0.7091, 0.5266], ["O", "4c", 0.2105, 0.536, 0.8614], ["O", "4c", 0.2021, 0.7864, 0.9693], ["O", "4c", 0.2369, 0.9585, 0.3227], ["F", "2b", 0, 0.5, 0.1803]], "relaxed_in": "r²SCAN+rVV10", "starting_structure": "a measured one from the Crystallography Open Database"}, "ground_state": {"method": "r²SCAN+rVV10", "program": "dft", "energy_above_hull_meV_per_atom": 0, "band_gap_eV": 5.73, "magnetic_order": "none"}, "notes_on_the_results": {"notes": ["With 2% less and more volume (steps of 0.02 in ln V), and the shape and atoms relaxed, the pressure changes by +1.26 and −1.14 GPa, which is a bulk modulus of 60.0 GPa. Each 1% of volume changes a by 0.36%, b by 0.19% and c by 0.45%.", "The r²SCAN+rVV10 gap changes by +92 meV when squeezed and by −94 meV when stretched, so dE/d ln V is −4.63 eV and dE/dP is 77.2 meV per GPa.", "The least direct gap changes by +104 meV when squeezed and by −103 meV when stretched, so its dE/d ln V is −5.18 eV and its dE/dP is 86.3 meV per GPa."]}, "run_times": {"this_property": ["r²SCAN+rVV10 relaxation in a fixed cell, 3 runs (52 atoms, 90 k-points): from 4 s (1 step) to 7 s (6 steps) on one H100 GPU, summing to 17 s.", "r²SCAN+rVV10 relaxation in a fixed cell, 5 runs (52 atoms, 90 k-points): from 41 s (6 steps) to 66 s (4 steps) on 16 vCPUs (AMD EPYC), summing to 4.2 min.", "r²SCAN+rVV10 single point with band energies, 3 runs (52 atoms, 24 k-points): from 28 s (bands at 54 k-points) to 33 s (bands at 53 k-points) on 16 vCPUs (AMD EPYC), summing to 92 s.", "Together these used 92 vCPU-minutes and 17 s of an H100."]}}